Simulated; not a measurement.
{"material": "amorphous SiO₂/largely crystalline HfO₂ with an oxide layer of 75% Sn and 25% Ca", "family": "dipole layers between amorphous silica and largely crystalline hafnia", "design": {"dopant": "Ca", "codopant": "Sn", "share": 75}, "added_cations_1e14_per_cm2": {"Ca": 1.81, "Sn": 5.44}, "method": "Learned potentials made this structure. NEP89 quenched the two films, and PET-MAD relaxed them, and then, with every mass set to 25 u, melted the middle of the stack at 5000 K, held it at 3200 K for 4.5 ps, cooled it to 1400 K in 9 ps and then to 100 K, and relaxed it. r²SCAN at 500 eV (PAW, Γ point, dipole correction) then relaxed it for up to 12 steps, towards 0.12 eV/Å. Atoms tagged 0 stayed where the potentials put them, and those tagged 2 moved as one body. The undoped stacks' and crystalline oxides' values were calculated beforehand in the DFT code, with the same PAW files. A threshold shift is the vacuum step of a blank, which is the same stack with a layer of HfO₂, less this stack's.", "check_against_measurements": "This method missed its check: for six elements, differences between mean shifts were 0.32 V off, where 0.25 was allowed and predicting no change gives 0.44. That supports a large change's direction, and not its size. The other quantities are unchecked. No measured shift was compared for Ca. No measured shift was compared for Sn.", "limits": "There is no silicon channel, gate metal or fixed charge, and the layer was put at the interface by hand. The potentials have no explicit long-range electrostatics. PET-MAD's energies favour large dipoles more than r²SCAN's do, so it probably exaggerates differences between layers. The slab's free faces can set its gap. The melt's height is fixed by an assumed volume for each oxide, which the added thickness mostly repeats.", "note": "This is one small glass. Its step scatters from glass to glass by 0.6 to 1.2 V, depending on the layer, so only the mean of many is a prediction. A state's shares are as the DFT code divides it among the atoms, and another division would give other shares.", "zero_of_the_shifts": "The blank only adds HfO₂ to HfO₂, which should shift nothing, yet its vacuum step lies 0.26 ± 0.05 V from that of the stack with no layer, for an unknown cause. So the zero of these shifts is unsure by about that much, and those from the blank were mostly more negative than the measured ones. This layer's mean shift is negative from the blank and positive from the stack with no layer, so the calculation doesn't show which way it moves a threshold.", "threshold_shift_of_all_cells_V": {"mean": -0.205, "standard_error": 0.081, "cells": 120, "mean_from_the_stack_with_no_layer": 0.043}, "r2SCAN": {"vacuum_step_hafnia_less_silica_eV": -1.148, "slab_gap_eV": 3.136, "highest_filled_state_shares": {"Si": 0.0, "O": 0.96, "Hf": 0.04, "Sn": 0.0, "Ca": 0.0}, "lowest_empty_state_shares": {"Si": 0.03, "O": 0.57, "Hf": 0.06, "Sn": 0.33, "Ca": 0.0}, "threshold_shift_V": -0.874, "largest_force_left_eV_per_angstrom": 1.965, "dopants": {"Ca": {"effective_coordination_number": 5.69, "oxygen_bond_angstrom": 2.412, "share_of_its_oxygens_on_Si": 0.43, "share_of_its_oxygens_on_Hf": 0.71}, "Sn": {"effective_coordination_number": 5.15, "oxygen_bond_angstrom": 2.043, "share_of_its_oxygens_on_Si": 0.43, "share_of_its_oxygens_on_Hf": 0.68}}, "Si_O_Si_bridges": 38, "oxygens_on_one_Si": 20, "O_O_bonds": 0}, "structure_from_the_learned_potentials": {"cell_angstrom": [10.5, 10.5, 29.0], "elements": "Si O Si O Si O Si Si O O O Si O Si O O O Si O O O O Si O Si O O O O Si O O O O O O Si Si Si Si Si O O O O O Si O O O O O O O O O Si O O O Si Si O O O Si O Si O O Si Si O O Hf Hf O O Hf O Hf O O O O Hf Hf O Hf O Hf O O Hf O O O O O Hf O Hf O O O O Hf O O O O Hf O O Hf O O Hf Hf O O Hf O Hf Hf O Hf O O O Hf O O O Hf O O O O O O Hf Hf O Sn O O Sn O O Ca Ca O Sn O Sn Sn O O O O O O Sn O O", "tags": "0101000011111101111111011001100100101110100001111000001000010100110100101212211221211221122211122111212111112212111122111222121212212212221212221111111111111111111111", "positions_angstrom": [[3.743, 9.258, 7.233], [1.497, 2.358, 10.56], [0.996, 9.025, 6.392], [4.522, 3.99, 10.795], [5.669, 6.847, 7.399], [3.729, 0.395, 7.447], [1.188, 6.043, 6.072], [9.689, 3.949, 5.841], [8.178, 7.61, 10.739], [0.127, 0.82, 12.046], [9.037, 4.949, 15.757], [8.731, 1.295, 9.293], [1.027, 7.789, 10.31], [0.122, 3.26, 10.712], [6.398, 7.084, 8.824], [0.975, 4.192, 14.767], [4.254, 3.014, 18.145], [3.927, 6.826, 13.268], [0.308, 4.624, 9.866], [8.816, 0.051, 10.321], [3.302, 5.452, 13.851], [6.222, 4.557, 12.844], [3.985, 4.706, 6.194], [7.958, 1.004, 12.68], [3.06, 10.278, 16.694], [5.349, 4.508, 5.268], [6.988, 3.467, 7.102], [9.252, 2.581, 10.169], [2.676, 0.947, 12.493], [10.188, 5.199, 8.507], [9.614, 4.097, 7.468], [9.317, 9.233, 12.572], [8.946, 6.193, 8.791], [3.477, 3.138, 6.432], [10.077, 6.372, 12.862], [4.702, 2.614, 8.514], [4.339, 0.881, 12.368], [8.718, 6.31, 16.586], [5.107, 2.571, 10.115], [4.295, 1.884, 7.129], [5.552, 5.121, 11.476], [2.595, 9.152, 6.084], [4.532, 5.652, 7.444], [8.241, 4.316, 5.136], [0.747, 9.041, 8.002], [4.466, 1.178, 10.753], [1.924, 8.286, 14.744], [1.649, 6.87, 15.423], [6.845, 5.351, 10.504], [8.18, 1.117, 6.097], [0.695, 7.567, 5.725], [9.844, 1.242, 8.107], [0.072, 10.287, 5.904], [0.232, 5.026, 5.255], [1.813, 10.243, 10.2], [2.716, 5.594, 5.669], [6.854, 4.629, 5.95], [5.634, 1.477, 6.317], [7.288, 1.22, 8.508], [9.213, 7.634, 15.906], [9.772, 1.103, 6.455], [9.113, 0.191, 11.935], [5.046, 8.304, 6.897], [3.22, 8.6, 8.626], [7.771, 9.754, 14.972], [7.617, 6.533, 9.704], [6.85, 6.189, 6.46], [1.719, 8.88, 9.305], [0.929, 5.877, 7.683], [10.278, 2.436, 5.657], [1.545, 0.884, 11.288], [7.044, 1.832, 7.012], [4.608, 5.043, 16.352], [3.074, 2.94, 21.852], [2.629, 9.881, 19.903], [1.825, 6.432, 23.438], [5.928, 4.686, 23.862], [7.091, 6.278, 16.834], [8.508, 9.78, 19.6], [0.678, 4.683, 23.864], [1.826, 2.934, 23.438], [4.03, 1.163, 20.268], [8.323, 2.933, 21.852], [6.497, 1.717, 15.31], [9.612, 9.869, 17.881], [9.737, 8.182, 22.334], [7.075, 2.934, 23.439], [9.394, 3.106, 17.892], [2.889, 2.783, 19.709], [0.681, 8.183, 23.858], [4.488, 8.186, 22.334], [5.602, 9.936, 22.048], [8.334, 3.303, 14.064], [9.883, 4.703, 13.819], [1.79, 8.087, 19.654], [0.68, 1.184, 23.861], [8.322, 6.437, 21.851], [6.737, 0.077, 19.082], [1.746, 4.725, 20.11], [5.377, 6.976, 16.205], [3.121, 4.688, 23.81], [4.826, 2.694, 16.221], [0.351, 6.431, 22.048], [4.632, 6.444, 11.833], [7.201, 8.011, 19.189], [9.525, 4.723, 20.204], [5.95, 10.259, 14.998], [9.496, 8.119, 20.277], [0.353, 2.934, 22.048], [3.072, 9.934, 21.85], [1.423, 2.953, 18.18], [9.738, 4.682, 22.335], [1.97, 5.606, 17.765], [0.087, 3.639, 12.266], [2.453, 5.076, 15.776], [4.594, 6.779, 18.2], [8.372, 1.188, 23.81], [1.824, 9.933, 23.435], [2.844, 6.425, 19.613], [9.397, 1.106, 19.92], [5.737, 8.917, 16.662], [9.738, 1.185, 22.334], [5.93, 1.184, 23.863], [7.074, 6.435, 23.437], [5.387, 4.802, 18.392], [3.122, 8.184, 23.809], [8.336, 6.444, 19.797], [3.122, 1.186, 23.803], [5.096, 7.348, 14.305], [8.369, 4.686, 23.807], [4.488, 4.686, 22.335], [1.527, 1.013, 19.682], [8.373, 8.185, 23.81], [8.322, 9.936, 21.853], [0.127, 1.318, 18.101], [5.602, 2.935, 22.05], [3.073, 6.435, 21.851], [5.931, 8.187, 23.861], [2.727, 7.978, 13.309], [0.349, 9.933, 22.048], [3.078, 8.999, 15.701], [4.49, 1.184, 22.332], [7.076, 9.935, 23.439], [5.601, 6.436, 22.047], [0.335, 4.594, 18.636], [5.05, 10.177, 13.165], [4.257, 4.702, 20.085], [6.902, 2.679, 12.723], [9.451, 6.092, 18.052], [4.268, 0.715, 16.091], [2.644, 3.4, 13.115], [7.852, 2.865, 19.644], [3.688, 9.812, 18.149], [9.532, 9.62, 15.823], [4.912, 2.222, 13.109], [9.954, 7.739, 11.519], [5.532, 9.018, 18.732], [3.218, 3.174, 15.288], [1.627, 0.391, 16.993], [6.622, 2.556, 10.704], [6.938, 5.01, 19.553], [9.548, 1.243, 16.147], [6.643, 3.416, 17.234], [8.25, 2.832, 16.085], [4.331, 8.38, 20.23], [0.664, 9.296, 14.709]]}, "structure_after_r2SCAN": {"cell_angstrom": [10.5, 10.5, 29.0], "elements": "Si O Si O Si O Si Si O O O Si O Si O O O Si O O O O Si O Si O O O O Si O O O O O O Si Si Si Si Si O O O O O Si O O O O O O O O O Si O O O Si Si O O O Si O Si O O Si Si O O Hf Hf O O Hf O Hf O O O O Hf Hf O Hf O Hf O O Hf O O O O O Hf O Hf O O O O Hf O O O O Hf O O Hf O O Hf Hf O O Hf O Hf Hf O Hf O O O Hf O O O Hf O O O O O O Hf Hf O Sn O O Sn O O Ca Ca O Sn O Sn Sn O O O O O O Sn O O", "tags": "0101000011111101111111011001100100101110100001111000001000010100110100101212211221211221122211122111212111112212111122111222121212212212221212221111111111111111111111", "positions_angstrom": [[3.743, 9.258, 7.233], [1.493, 2.272, 10.503], [0.996, 9.025, 6.392], [4.589, 3.948, 10.78], [5.669, 6.847, 7.399], [3.729, 0.395, 7.447], [1.188, 6.043, 6.072], [9.689, 3.949, 5.841], [8.134, 7.69, 10.672], [0.073, 0.855, 12.04], [8.674, 4.787, 15.483], [8.736, 1.269, 9.294], [1.056, 7.658, 10.217], [0.152, 3.212, 10.702], [6.398, 7.084, 8.824], [0.865, 4.522, 14.808], [4.228, 2.935, 17.769], [4.049, 6.72, 13.138], [0.311, 4.567, 9.837], [8.884, -0.022, 10.257], [3.324, 5.353, 13.638], [6.319, 4.375, 12.831], [3.985, 4.706, 6.194], [7.862, 0.736, 12.565], [3.206, 10.386, 16.439], [5.349, 4.508, 5.268], [6.988, 3.467, 7.102], [9.252, 2.54, 10.213], [2.618, 0.822, 12.459], [10.188, 5.199, 8.507], [9.614, 4.097, 7.468], [9.507, 9.169, 12.552], [8.946, 6.193, 8.791], [3.477, 3.138, 6.432], [9.857, 6.217, 12.554], [4.702, 2.614, 8.514], [4.264, 0.809, 12.275], [8.48, 6.129, 16.389], [5.116, 2.515, 10.101], [4.295, 1.884, 7.129], [5.695, 5.002, 11.461], [2.595, 9.152, 6.084], [4.532, 5.652, 7.444], [8.241, 4.316, 5.136], [0.747, 9.041, 8.002], [4.366, 1.169, 10.68], [2.322, 8.277, 14.623], [2.822, 7.043, 15.562], [6.975, 5.279, 10.488], [8.18, 1.117, 6.097], [0.695, 7.567, 5.725], [9.844, 1.242, 8.107], [0.072, 10.287, 5.904], [0.232, 5.026, 5.255], [1.733, 10.146, 10.222], [2.716, 5.594, 5.669], [6.854, 4.629, 5.95], [5.634, 1.477, 6.317], [7.288, 1.22, 8.508], [9.04, 7.404, 15.644], [9.772, 1.103, 6.455], [9.128, 0.09, 11.883], [5.046, 8.304, 6.897], [3.22, 8.6, 8.626], [7.739, 9.62, 14.851], [7.618, 6.538, 9.694], [6.85, 6.189, 6.46], [1.716, 8.824, 9.288], [0.929, 5.877, 7.683], [10.278, 2.436, 5.657], [1.486, 0.817, 11.267], [7.044, 1.832, 7.012], [4.721, 4.833, 16.011], [3.178, 2.721, 21.547], [2.66, 9.608, 19.625], [1.929, 6.213, 23.133], [6.032, 4.468, 23.557], [6.898, 6.179, 16.831], [8.685, 9.573, 19.347], [0.782, 4.464, 23.56], [1.929, 2.715, 23.133], [4.175, 0.93, 19.919], [8.427, 2.715, 21.547], [6.551, 1.672, 14.84], [9.774, 9.628, 17.611], [9.841, 7.963, 22.029], [7.179, 2.716, 23.134], [9.432, 2.902, 17.588], [2.981, 2.577, 19.39], [0.784, 7.964, 23.554], [4.591, 7.967, 22.029], [5.706, 9.717, 21.744], [8.616, 3.016, 13.784], [9.86, 4.685, 13.713], [1.854, 7.828, 19.467], [0.784, 0.966, 23.556], [8.426, 6.219, 21.547], [6.999, 0.163, 18.782], [1.8, 4.446, 19.814], [5.12, 6.908, 16.138], [3.225, 4.469, 23.505], [4.884, 2.736, 15.778], [0.455, 6.212, 21.744], [4.834, 6.362, 11.753], [7.174, 8.003, 19.113], [9.57, 4.582, 19.926], [5.914, 10.078, 14.835], [9.584, 7.873, 19.961], [0.457, 2.716, 21.743], [3.175, 9.715, 21.546], [1.44, 2.788, 17.921], [9.842, 4.464, 22.03], [1.772, 5.502, 17.495], [0.27, 3.636, 12.238], [2.537, 4.977, 15.643], [4.394, 6.363, 18.033], [8.476, 0.969, 23.505], [1.928, 9.714, 23.13], [2.846, 6.126, 19.36], [9.544, 0.905, 19.65], [5.752, 8.803, 16.58], [9.842, 0.966, 22.029], [6.033, 0.966, 23.559], [7.177, 6.216, 23.132], [5.459, 4.592, 18.132], [3.226, 7.966, 23.504], [8.288, 6.265, 19.512], [3.226, 0.968, 23.498], [5.168, 7.302, 14.197], [8.473, 4.467, 23.502], [4.591, 4.467, 22.03], [1.645, 0.783, 19.334], [8.477, 7.966, 23.505], [8.426, 9.717, 21.548], [0.212, 1.151, 17.798], [5.705, 2.716, 21.745], [3.176, 6.216, 21.547], [6.034, 7.969, 23.556], [2.835, 7.86, 13.123], [0.453, 9.715, 21.743], [3.335, 9.462, 15.113], [4.594, 0.966, 22.028], [7.18, 9.716, 23.134], [5.705, 6.218, 21.742], [0.304, 4.394, 18.371], [5.067, 10.133, 12.983], [4.32, 4.419, 19.845], [6.879, 2.438, 12.779], [9.346, 5.877, 17.768], [4.56, 0.755, 16.128], [2.706, 3.381, 12.844], [7.834, 2.54, 19.361], [3.636, 9.593, 17.813], [9.544, 9.356, 15.586], [4.751, 2.165, 13.064], [9.95, 7.707, 11.36], [5.637, 9.26, 18.588], [3.078, 3.074, 15.097], [1.752, 0.446, 16.622], [6.606, 2.425, 10.735], [6.979, 4.761, 19.349], [9.577, 0.999, 15.896], [6.686, 3.154, 16.972], [8.303, 2.624, 15.815], [4.456, 8.308, 19.898], [0.816, 8.798, 14.776]]}, "run_times": ["melt and quench of 2 cells with the learned potential PET-MAD, 64 runs (166 atoms): 2,030 to 5,473 s each on 4 vCPUs (AMD EPYC, Intel Xeon).", "r²SCAN relaxation, 126 runs (166 atoms): 122 to 878 s each on 16 vCPUs (AMD EPYC, Intel Xeon).", "HSE06 single point, 4 runs (166 atoms): 543 to 712 s each on 16 vCPUs (AMD EPYC, Intel Xeon)."]}